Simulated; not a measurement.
{"formula": "Cu2ZnGeS4", "space_group": "Pmn2_1", "property": "point defect", "of": {"defect": "Sb on Ge's site"}, "method": {"name": "r²SCAN supercell at one k-point, searched from several starting structures in PBEsol, corrected for its size, and set against HSE06's band edges", "program": "VASP 6.6.1, with our DFT code for the band edges and the permittivity, and pydefect 0.10.1 for the correction", "known_error": "Twenty donors' levels were 0.15 eV from measured ones on average, but the seven deeper than 0.1 eV were 0.4 off and the worst 1.4; formation energies were 0.5 eV off for Schottky and Frenkel pairs, nearly all in halides, and a like calculation of neutral oxygen vacancies was 0.8 eV off."}, "notes": ["Charges from +1 to −1 were calculated, in a supercell of 64 atoms whose images lie 11.6 Å apart. There, at one mean-value k-point, away from Γ, VASP relaxed nine defect structures with PBEsol, and then, with r²SCAN, the best at each charge that the defect held. A relaxation stops, often at its first step in the second functional, once it is predicted to gain under 4 meV more in the first or 8 meV in the second, and that gain is counted. One that runs out of steps may have up to 50 meV left. The size correction (after Kumagai and Oba) uses a static permittivity of 9.3 to 10.2 by axis.", "Only the nearest neighbours are listed, so longer bonds may be left out.", "The remaining notes are on the crystal's structure and ground state.", "A real form can lie above another if it is made at high pressure or temperature. DFT can also misrank two forms, as r²SCAN puts rutile above anatase, and hcp Co above bcc.", "r²SCAN puts Cu's and Ag's filled d levels too high, so such a compound's gap is typically 0.6 to 1.1 eV too narrow, and can close."], "caution": "The crystal's structure or ground state is in some doubt; see the notes after the results.", "values": {"host_band_gap_eV": 1.77, "stable_charges": [1, 0, -1], "transition_levels": [{"charges": "+1/0", "above_valence_band_eV": 0.71, "below_conduction_band_eV": 1.07}, {"charges": "0/-1", "above_valence_band_eV": 1.14, "below_conduction_band_eV": 0.63}], "formation_energy_with_fermi_level_at_valence_band_top_eV": {"+1": 0.9, "0": 1.6, "-1": 2.75}, "formation_energy_with_fermi_level_in_mid_gap_eV": 1.6, "growth_for_these_energies": {"favours_the_defect": "most", "chemical_potentials_from_elements_at_0_K_eV": {"Sb": 0.0, "Ge": -0.03}, "in_equilibrium_with": ["elemental Sb", "solid GeS₂ from the Materials Project", "solid ZnS from the Materials Project", "solid Cu₅Ge₂S₇ (structure by analogy)"]}, "unpaired_electrons": {"+1": 0, "0": 1, "-1": 0}, "capture_of_a_carrier": {"charge_before": 1, "captures": "electron", "zero_phonon_line_eV": 1.07, "relaxation_energy_eV": 0.29, "mean_phonon_energy_meV": 40, "huang_rhys_factor": 7.2, "classical_barrier_to_nonradiative_capture_eV": 0.53, "emission_peak_if_radiative_eV": 0.78, "emission_width_at_300_K_eV": 0.31}}, "structure": {"cell": {"a": 7.414, "b": 6.482, "c": 6.17}, "sites": [["Cu", "4b", 0.2492, 0.17, 0], ["Zn", "2a", 0, 0.3437, 0.4924], ["Ge", "2a", 0, 0.6672, 0.9924], ["S", "2a", 0, 0.341, 0.8723], ["S", "2a", 0, 0.678, 0.3571], ["S", "4b", 0.2441, 0.8379, 0.8686]], "relaxed_in": "r²SCAN", "starting_structure": "a calculated one from the Materials Project"}, "ground_state": {"method": "r²SCAN", "program": "our DFT code", "energy_above_hull_meV_per_atom": 6, "magnetic_order": "none"}, "notes_on_the_results": {"notes": ["Aligned by the mean electrostatic potential, HSE06's valence-band top lies 0.67 eV below r²SCAN's, and its conduction-band bottom 0.17 eV above r²SCAN's, whose gap is 0.93 eV with the supercell's settings. Unless it is said below, a deep level stays put while those edges move, so its depth changes by that edge's shift.", "At a charge of +1, it has 4 S at 2.41 Å, where Ge had 4 S at 2.25 Å. At a charge of 0, with one unpaired electron and 71% of the atoms' spin on four S and one Sb, it has 4 S at 2.50 to 2.53 Å, where Ge had 4 S at 2.25 Å. At a charge of −1, it has 4 S at 2.54 to 2.61 Å, where Ge had 4 S at 2.25 Å, and lies 0.3 Å off the site.", "At a charge of +1 the defect can capture an electron from the conduction-band bottom, which frees 1.07 eV. The atoms then move, by 1.6 amu^½ Å in mass-weighted distance, and give 0.29 eV to phonons, so the emission peaks at 0.78 eV. Of that relaxation, 0.05 eV is the correction for the cell's size, mostly for the ions' polarisation beyond it. The motion and its forces are only those within the cell. By the forces that set off that motion, the phonons' mean energy is 40 meV, and so the Huang–Rhys factor is 7.2. That makes the band 0.25 eV wide at half its height in the cold, and 0.31 eV at 300 K. The two states' parabolas cross 0.53 eV up, which is the classical barrier to capture without light. Any error in HSE06's gap passes into these energies. Stiff modes rule the phonons' mean energy, so the Huang–Rhys factor is a lower bound. In our tests in GaN, this method's emission peaks were 0.15 to 0.9 eV too low.", "The remaining notes are on the crystal's structure and ground state.", "The crystal lies 6 meV per atom above another structure of this formula, one from our own calculations in space group I-4."]}, "run_times": {"this_property": ["Our DFT code, r²SCAN single point (16 atoms, 36 k-points): 16 s on 4 vCPUs (AMD EPYC).", "Our DFT code, HSE06 single point with band energies (16 atoms, 54 k-points, bands at 1 k-point): 2.0 min on 16 vCPUs (AMD EPYC).", "Our DFT code, r²SCAN single point with band energies (16 atoms, 64 k-points, bands at 4 k-points): 22 s on 4 vCPUs (AMD EPYC).", "Our DFT code, r²SCAN DFPT Γ-point phonons, permittivity and Born charges with their ground state (16 atoms, 96 k-points, 294-point k-mesh for the density and further k-points of its own for the field's response): 3.4 min on 16 vCPUs (AMD EPYC).", "pydefect, finite-size charge corrections, 9 runs: 2 to 3 s each on 4 vCPUs, summing to 20 s.", "Its runs, timed or not, include those on the perfect crystal, and any on an element, but not those behind its hull of competing phases."]}}